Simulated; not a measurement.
{"formula": "LiV(HPO4)2", "space_group": "P2_12_12", "property": "refractive index and optical absorption", "method": {"name": "r²SCAN+U by independent particles, moved to HSE06's gap, without excitons, local fields, phonons or spin–orbit coupling", "program": "dft", "known_error": "We have no test on magnets, and in our tests on 54 other crystals with direct gaps over 1.2 eV, it missed the refractive index measured below the gap by 3% on average."}, "notes": ["The onsets share the error of HSE06's gap. In our tests on seven magnetic oxides of Ti or V, HSE06's gap was 0.9 to 2.2 eV wider than the measured one.", "The remaining notes are on the crystal's structure and ground state.", "In our tests on oxides, the gap in r²SCAN with a U missed measured ones by 0.5 eV on average, and was about as often too wide as too narrow.", "r²SCAN+U can choose the wrong magnetic order, or give one to a crystal that really has none."], "caution": "Some of these results are doubtful; see the notes after them.", "structure": {"cell": {"a": 6.825, "b": 7.701, "c": 5.349}, "sites": [["Li", "2a", 0, 0, 0.0708], ["V", "2b", 0, 0.5, 0.757], ["H", "4c", 0.0055, 0.204, 0.4367], ["P", "4c", 0.2207, 0.65, 0.2614], ["O", "4c", 0.0489, 0.7885, 0.2641], ["O", "4c", 0.0786, 0.2391, 0.733], ["O", "4c", 0.1987, 0.5393, 0.4949], ["O", "4c", 0.2057, 0.5451, 0.0196]], "relaxed_in": "r²SCAN+U (U = 1 eV on V)", "starting_structure": "a calculated one from the Materials Project"}, "values": {"refractive_index_at_long_wavelengths": 1.67, "electronic_permittivity": 2.78, "refractive_index_at_589_nm": 1.69, "refractive_index_at_589_nm_by_polarisation": {"along a": 1.68, "along b": 1.64, "along c": 1.75}, "birefringence_at_long_wavelengths": 0.102, "birefringence_at_589_nm": 0.113, "abbe_number": 41, "onset_of_direct_absorption_at_1_per_μm_eV": 3.33, "onset_above_band_gap_eV": 0.24, "onset_of_direct_absorption_at_10_per_μm_eV": 5.21, "direct_absorption_at_589_nm_per_μm": 0, "efficiency_of_an_ideal_solar_cell_0.5_μm_thick_by_direct_absorption_percent": 1.9}, "ground_state": {"method": "r²SCAN+U", "program": "dft", "energy_above_hull_meV_per_atom": 4, "magnetic_order": "ferromagnetic", "kind_of_order_is_decided_in_this_method": false}, "notes_on_the_results": {"notes": ["Every transition is moved up by 1.66 eV, which makes the least direct gap 3.09 eV, as in HSE06. That is also its band gap.", "The transition across r²SCAN+U's least direct gap, at Γ, is forbidden or nearly so: its Kane energy 2|p|²/m is under 0.01 eV. The first transition at that point whose mean Kane energy is 1 eV or more lies 2.19 eV higher.", "Some polarisation reaches 1 per μm at 3.20 eV, and at 3.61 eV all of them do, a spread of 0.41 eV. By axis, it is first reached at 3.47 eV along a, 3.53 eV along b and 3.20 eV along c. In between, the strongest absorption falls back to 1.0 per μm, at 3.48 eV.", "Up to 10 eV, the mean ε₂, smoothed by 0.1 eV, has peaks of 0.19 at 3.7 eV, 1.1 at 5.4 eV, 0.95 at 6.7 eV and 2.0 at 8.5 eV.", "Sunlight (AM1.5G) offers 1.4 mA/cm² above the band gap of 3.09 eV, of which a film 500 nm thick on a mirror, with no reflection at its front, absorbs 0.7. With only the radiative loss of a perfect absorber with that gap, a film's efficiency would be 1.9%. That is as uncertain as the absorption near the edge.", "The shift exceeds the gap that it corrects, so the strength of the absorption near the edge is uncertain. Where that absorption is strong, the index is uncertain too, even at long wavelengths. In a magnet one shift for all transitions is crude, and those within an ion's own shell, which colour many such crystals, are missing.", "The remaining notes are on the crystal's structure and ground state.", "The magnetic order is undecided, since the lowest states are too close to rank with confidence.", "The gap depends on the order: in r²SCAN+U and on the same k-points, another state, with opposed spins and no net moment, has a gap that is 0.34 eV wider."]}, "run_times": {"this_property": ["HSE06 single point with band energies (28 atoms, 36 k-points, bands at 6 k-points, spin-polarised): 3.1 min on 16 vCPUs (Intel Xeon).", "r²SCAN+U single point with independent-particle optics (28 atoms, 192 k-points, 157 bands, k·p interpolation between the k-points, spin-polarised): 1.9 min on 16 vCPUs (Intel Xeon).", "r²SCAN+U single point with independent-particle optics (28 atoms, 192 k-points, 1 k-point for the optics, 44 empty bands, spin-polarised): 99 s on 16 vCPUs (Intel Xeon).", "Together these used 1.8 vCPU-hours."]}}